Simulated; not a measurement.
{"formula": "C7H13Cl2N3OPt", "space_group": "P-1", "property": "band gap", "method": {"name": "HSE06, without phonons or spin–orbit coupling, but for the values that name the coupling", "program": "dft", "known_error": "In our tests on crystals of molecules or rare-gas atoms, HSE06's gap was 2 to 4.6 eV narrower than our G₀W₀'s and 3.8 narrower than one measured band gap, though 0.3 above one edge of absorption."}, "notes": ["If this gap lies between the filled and the empty d levels of Pt, excitations within that shell can absorb light far below it.", "The change that spin–orbit coupling makes to the gap is from HSE06 made self-consistent with it.", "Coordinates of k are in the reciprocal axes of the conventional cell."], "values": {"band_gap_eV": 4.18, "gap_type": "indirect", "valence_top_at": "zone-boundary point k = (0, 0.5, 0.5)", "conduction_bottom_at": "zone-boundary point k = (0.5, 0, 0.5)", "least_direct_gap_eV": 4.21, "least_direct_gap_at": "zone-boundary point k = (0.5, 0.5, 0.5)", "band_gap_with_spin_orbit_eV": 3.9, "least_direct_gap_with_spin_orbit_eV": 4.0}, "structure": {"cell": {"a": 6.95, "b": 8.585, "c": 9.776, "alpha": 73.16, "beta": 81.05, "gamma": 78.13}, "sites": [["N", "2i", 0.229, 0.2965, 0.2415], ["N", "2i", 0.2464, 0.0027, 0.2023], ["N", "2i", 0.2507, 0.816, 0.4673], ["H", "2i", 0.0068, 0.3321, 0.1067], ["H", "2i", 0.1066, 0.3992, 0.5998], ["H", "2i", 0.1091, 0.798, 0.5054], ["H", "2i", 0.1321, 0.3837, 0.2828], ["H", "2i", 0.1816, 0.5037, 0.6818], ["H", "2i", 0.2118, 0.1811, 0.8532], ["H", "2i", 0.2351, 0.3833, 0.0121], ["H", "2i", 0.2576, 0.617, 0.3753], ["H", "2i", 0.2792, 0.8845, 0.853], ["H", "2i", 0.3263, 0.6661, 0.0819], ["H", "2i", 0.3319, 0.7636, 0.5533], ["H", "2i", 0.367, 0.3295, 0.2259], ["H", "2i", 0.483, 0.6892, 0.3545], ["Pt", "2i", 0.2415, 0.0648, 0.3776], ["C", "2i", 0.168, 0.2946, 0.1019], ["C", "2i", 0.2186, 0.1247, 0.0806], ["C", "2i", 0.2319, 0.0843, 0.952], ["C", "2i", 0.2689, 0.9185, 0.9527], ["C", "2i", 0.2839, 0.8409, 0.207], ["C", "2i", 0.2937, 0.7954, 0.0809], ["C", "2i", 0.3233, 0.7281, 0.3525], ["O", "2i", 0.0728, 0.5006, 0.6302], ["Cl", "2i", 0.2372, 0.1406, 0.5874], ["Cl", "2i", 0.3638, 0.5835, 0.7893]], "relaxed_in": "r²SCAN+rVV10", "starting_structure": "a measured one from the Crystallography Open Database"}, "ground_state": {"method": "r²SCAN+rVV10", "program": "dft", "energy_above_hull_meV_per_atom": 158, "band_gap_eV": 3.2, "band_gap_with_spin_orbit_eV": 2.94, "magnetic_order": "none"}, "run_times": {"this_property": ["HSE06 single point with band energies, 2 runs (54 atoms): 20 s (8 k-points, bands at 1 k-point) and 32 s (12 k-points, bands at 7 k-points) on 16 vCPUs (AMD EPYC).", "HSE06+SOC single point with band energies (54 atoms, 8 k-points, bands at 1 k-point): 2.0 min on 32 vCPUs (Intel Xeon).", "Together these used 77 vCPU-minutes."]}}